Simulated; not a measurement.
{"formula": "Ti3O3N2", "space_group": "Cmcm", "property": "Raman spectrum", "method": {"name": "harmonic modes at Γ, from force constants, Born charges and Raman tensors by perturbation theory in r²SCAN, with Placzek's formula for a powder's areas at 532 nm and 300 K, off resonance", "program": "The DFT code, with our own scripts for the modes, their symmetries and their areas", "known_error": "In our tests on 40 insulators, half of 110 measured Raman lines were met within 1.4%, and nine in ten within 7%; the line of largest area was the one that is measured strongest in 8 of 10 crystals (whose spectra we took from memory), and no efficiency was set against a measured one."}, "notes": ["Strongest means of largest area. Widths aren't calculated, and a narrow line may stand taller.", "Only a few kinds of bond are examined in naming a mode's motion, so it may also stretch others.", "The remaining notes are on the crystal's structure and ground state.", "The gap in r²SCAN is typically 20 to 30% too narrow, by our tests."], "caution": "Some of these results are doubtful; see the notes after them.", "values": {"lines_allowed_by_symmetry": 24, "strongest_line_cm-1": 496, "strongest_line_percent_of_area": 21, "strongest_line_efficiency_1e-9_per_cm_per_sr": 2800, "total_efficiency_1e-9_per_cm_per_sr": 13000, "lines": [{"frequency_cm-1": 140, "symmetry": "B1g", "area_percent_of_strongest": 6, "kinetic_energy_and_motion": "Ti 83%, O 16%"}, {"frequency_cm-1": 163, "symmetry": "B2g", "area_percent_of_strongest": "<1", "kinetic_energy_and_motion": "O 87%"}, {"frequency_cm-1": 172, "symmetry": "Ag", "area_percent_of_strongest": 4, "kinetic_energy_and_motion": "Ti 78%, O 18%"}, {"frequency_cm-1": 177, "symmetry": "B3g", "area_percent_of_strongest": "<1", "kinetic_energy_and_motion": "Ti 95%"}, {"frequency_cm-1": 198, "symmetry": "B1g", "area_percent_of_strongest": 57, "kinetic_energy_and_motion": "Ti 53%, O 46%"}, {"frequency_cm-1": 235, "symmetry": "B2g", "area_percent_of_strongest": 29, "kinetic_energy_and_motion": "Ti 87%"}, {"frequency_cm-1": 238, "symmetry": "Ag", "area_percent_of_strongest": 39, "kinetic_energy_and_motion": "Ti 91%"}, {"frequency_cm-1": 247, "symmetry": "B1g", "area_percent_of_strongest": 49, "kinetic_energy_and_motion": "Ti 58%, O 41%"}, {"frequency_cm-1": 270, "symmetry": "B3g", "area_percent_of_strongest": 1, "kinetic_energy_and_motion": "Ti 57%, O 30%"}, {"frequency_cm-1": 310, "symmetry": "Ag", "area_percent_of_strongest": 20, "kinetic_energy_and_motion": "O 71%, Ti 25%"}, {"frequency_cm-1": 379, "symmetry": "B3g", "area_percent_of_strongest": 3, "kinetic_energy_and_motion": "Ti 87%"}, {"frequency_cm-1": 424, "symmetry": "Ag", "area_percent_of_strongest": 5, "kinetic_energy_and_motion": "Ti 60%, O 34%"}, {"frequency_cm-1": 428, "symmetry": "B3g", "area_percent_of_strongest": 8, "kinetic_energy_and_motion": "O 66%, N 25%; stretches Ti–O"}, {"frequency_cm-1": 460, "symmetry": "B1g", "area_percent_of_strongest": 16, "kinetic_energy_and_motion": "O 71%, N 24%; stretches Ti–O"}, {"frequency_cm-1": 496, "symmetry": "Ag", "area_percent_of_strongest": 100, "kinetic_energy_and_motion": "N 55%, Ti 29%, O 16%; stretches Ti–N"}, {"frequency_cm-1": 499, "symmetry": "B3g", "area_percent_of_strongest": "<1", "kinetic_energy_and_motion": "O 54%, N 27%, Ti 19%; stretches Ti–O"}, {"frequency_cm-1": 544, "symmetry": "B3g", "area_percent_of_strongest": 7, "kinetic_energy_and_motion": "N 46%, O 45%"}, {"frequency_cm-1": 558, "symmetry": "Ag", "area_percent_of_strongest": 8, "kinetic_energy_and_motion": "N 73%, O 25%; stretches Ti–N"}, {"frequency_cm-1": 590, "symmetry": "Ag", "area_percent_of_strongest": 44, "kinetic_energy_and_motion": "O 57%, N 28%; stretches Ti–O"}, {"frequency_cm-1": 598, "symmetry": "B3g", "area_percent_of_strongest": 4, "kinetic_energy_and_motion": "N 51%, O 43%; stretches Ti–N and Ti–O"}, {"frequency_cm-1": 625, "symmetry": "B2g", "area_percent_of_strongest": 26, "kinetic_energy_and_motion": "N 99%; stretches Ti–N"}, {"frequency_cm-1": 667, "symmetry": "B1g", "area_percent_of_strongest": 43, "kinetic_energy_and_motion": "N 75%, O 25%; stretches Ti–N"}, {"frequency_cm-1": 736, "symmetry": "Ag", "area_percent_of_strongest": 1, "kinetic_energy_and_motion": "O 70%, N 29%; stretches Ti–O"}, {"frequency_cm-1": 742, "symmetry": "B3g", "area_percent_of_strongest": "<1", "kinetic_energy_and_motion": "O 49%, N 33%, Ti 18%; stretches Ti–O"}], "optical_modes_by_where_symmetry_allows_them": {"Raman": "8Ag + 5B1g + 3B2g + 8B3g", "infrared": "7B1u + 7B2u + 4B3u", "neither Raman nor infrared": "3Au"}, "mean_electronic_permittivity": 7.72}, "structure": {"cell": {"a": 3.814, "b": 9.749, "c": 9.833}, "sites": [["Ti", "4c", 0, 0.1992, 0.25], ["Ti", "8f", 0, 0.1433, 0.5528], ["O", "4c", 0, 0.7511, 0.25], ["O", "8f", 0, 0.0449, 0.118], ["N", "8f", 0, 0.3071, 0.0772]], "relaxed_in": "r²SCAN", "starting_structure": "a calculated one from the Materials Project"}, "ground_state": {"method": "r²SCAN", "program": "dft", "energy_above_hull_meV_per_atom": 14, "magnetic_order": "none"}, "notes_on_the_results": {"notes": ["In the vibration at 496 cm⁻¹, with the largest move of an atom taken as 0.1 Å, the first-order changes of length include −0.03 to +0.08 Å for Ti–O (1.93 to 2.20 Å long, and changing most at 1.99) and −0.09 to +0.02 Å for Ti–N (1.98 to 2.05 Å long, and changing most at 2.00).", "For the three strongest lines, the sites with at least 15% of the kinetic energy are: N (55%), Ti1 (21%) and O2 (16%) in the Ag line at 496 cm⁻¹; Ti2 (51%) and O2 (46%) in the B1g line at 198 cm⁻¹; Ti2 (45%) and O2 (41%) in the B1g line at 247 cm⁻¹. An element's sites are numbered in the structure's order.", "With a least direct gap of only 1.95 eV in r²SCAN, the Raman strengths are rough, and in our test a gap of 1.2 eV gave ZnO the wrong strongest line. They grow fast as a gap narrows, so any error in the gap shows in them, and a laser of 2.33 eV that is near the real gap, or above it, gives other strengths, by resonance.", "A separate calculation of its harmonic spectrum, by frozen waves, found no imaginary mode at its own wavevectors."]}, "run_times": {"this_property": ["r²SCAN DFPT Γ-point phonons, permittivity and Born charges with their ground state (16 atoms, 80 k-points, further k-points of its own for the field's response): 36 s on 16 vCPUs (AMD EPYC).", "r²SCAN DFPT Raman tensors and χ⁽²⁾ with their ground state (16 atoms, 108 k-points, 192-point k-mesh for the density and further k-points of its own for the field's response): 3.2 min on 16 vCPUs (Intel Xeon).", "Together these used 61 vCPU-minutes."]}}